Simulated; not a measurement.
{"formula": "Bi2MnTe4", "space_group": "R-3m", "property": "relaxed structure and ground state", "method": {"name": "PBE+D3", "program": "dft", "in_general": "The crystal is relaxed with density functional theory in a plane-wave PAW code, using PBE+D3, with spin. That is PBE, a GGA functional, with the D3(BJ) correction for dispersion forces. DFT starts from a learned potential's guess (PET-MAD or PET-OMat) where that lies near the starting structure, and from the starting structure too where the guess goes far. A few collinear magnetic orders are tried wherever a moment survives, and the relaxation keeps the starting symmetry unless such an order lowers it. All this is at 0 K, for perfectly ordered crystals, without zero-point energy, spin–orbit coupling or a Hubbard U.", "caveats": ["Spin–orbit coupling, which is left out, may narrow or close this gap. In our tests on 266 insulators with bismuth, pooled over methods from PBE and r²SCAN to hybrids and G₀W₀, it took 0.45 eV off the gap in the median, and up to 1.7."]}, "caution": "Some of these results are doubtful; see the notes after them.", "structure": {"cell": {"a": 4.277, "c": 40.335}, "sites": [["Bi", "6c", 0, 0, 0.4229], ["Mn", "3a", 0, 0, 0], ["Te", "6c", 0, 0, 0.1334], ["Te", "6c", 0, 0, 0.2967]], "relaxed_in": "PBE+D3", "starting_structure": "a measured one from the Crystallography Open Database", "before_relaxation": {"space_group": "R-3m", "cell": {"a": 4.334, "c": 40.91}, "sites": [["Bi", "6c", 0, 0, 0.4249], ["Mn", "3a", 0, 0, 0], ["Te", "6c", 0, 0, 0.1333], ["Te", "6c", 0, 0, 0.2944]]}}, "values": {"volume_Å3_per_atom": 30.43, "density_g_per_cm3": 7.67, "formation_energy_eV_per_atom": -0.208, "band_gap_eV": 0.27, "least_direct_gap_eV": 0.48, "magnetic_order": "antiferromagnetic", "net_spin_moment_μB_per_formula_unit": 0.0, "largest_atomic_spin_moment_μB": 4.17}, "measured": ["Measured at an unlisted temperature: a = 4.334 Å and c = 40.910 Å (Lee et al., CrystEngComm, 2013; COD 7210230). The relaxed volume is 4.0% smaller. In the measured cell, the relaxed fractional coordinates put every atom within 0.10 Å of its measured place."], "notes_on_the_results": {"notes": ["Relaxed Bi₂MnTe₄: space group R-3m, 7 atoms in the primitive cell, 30.43 Å³ per atom, 7.67 g/cm³", "Neighbours: Bi has 6 Te (3 at 3.04 and 3 at 3.27 Å) [BiTe₆ octahedron, angles 82 to 94°]. Mn has 6 Te at 2.88 Å [MnTe₆ octahedron, angles 84 to 96°]. Te1 has 3 Bi at 3.04 Å. Te2 has 3 Mn at 2.88 Å and 3 Bi at 3.27 Å.", "The strongest bonds, judged by their lengths, form layers, and the shortest contact between those is Te–Te at 3.65 Å.", "DFT ends in this structure both from the starting structure and from a learned potential's guess.", "Formation energy: −0.208 eV per atom, from rhombohedral Bi (space group R-3m), antiferromagnetic γ-Mn (space group I4/mmm, not its usual form) and trigonal Te (space group P3_121).", "D3's coefficients for Mn aren't steady in this crystal. As its lengths go from 85% to 102%, their change moves D3's energy by 52 meV per atom, by the program s-dftd3. In our tests of HSE06+D3, crystals in which it moved by over 8 meV per atom typically came out 2% larger in volume than in r²SCAN+rVV10, and others 3% smaller. So this cell and its energy may be false.", "Magnetism: antiferromagnetic, with no net moment. Spins are opposed in 2/3 of the Mn–Mn pairs at 4.28 Å. The spins form alternating (101) layers, 3.7 Å apart. The moments within atomic spheres, whose radii are about 0.4 of each atom's shortest bond and so grow with it, are Mn ±4.17 μB.", "This is the lowest state found from five collinear starts. On the structure relaxed from parallel spins, rougher runs with fewer k-points give the states these energies in meV per Mn, by the share of Mn–Mn pairs that are opposed: this order (2/3 at 4.28 Å, 2/3 at 7.41 Å and 1/3 at 13.74 Å), −26; 2/3 at 4.28 Å, 1/3 at 7.41 Å and 2/3 at 13.74 Å, −26; 2/3 at 4.28 Å, 2/3 at 7.41 Å and 2/3 at 13.74 Å, −19.6; none at 4.28 Å, none at 7.41 Å and all at 13.74 Å, −9.3; parallel, 0. With each relaxed and with the full k-points, this state lies 30 meV per Mn below parallel spins.", "By our own fit to the orders' energies, the Mn–Mn pairs at 4.28 Å favour opposed spins, yet this order has 1/3 of them parallel. So a non-collinear order, which this search leaves out, is likely to be lower.", "Band gap (PBE+D3): 0.27 eV, indirect. The least direct gap is 0.48 eV. That is in the zone of the magnetic cell, which is twice as large as the crystal's primitive cell and folds its bands. Spin–orbit coupling, which is left out, may narrow or close this gap. In our tests on 266 insulators with bismuth, pooled over methods from PBE and r²SCAN to hybrids and G₀W₀, it took 0.45 eV off the gap in the median, and up to 1.7."], "on_the_method": {"caveats": ["D3's coefficients for Mn aren't steady in this crystal. As its lengths go from 85% to 102%, their change moves D3's energy by 52 meV per atom, by the program s-dftd3. In our tests of HSE06+D3, crystals in which it moved by over 8 meV per atom typically came out 2% larger in volume than in r²SCAN+rVV10, and others 3% smaller. So this cell and its energy may be false.", "D3's coefficients change steeply with this crystal's size, which may have given it a false cell, energy, modulus or magnetic order."]}}, "run_times": {"this_calculation": ["PBE+D3 single point, 10 runs (spin-polarised): from 5 s (7 atoms, 98 k-points, light settings) to 30 s (14 atoms, 64 k-points, light settings) on 4 vCPUs, summing to 2.4 min.", "PBE+D3 single point (28 atoms, 32 k-points, spin-polarised, light settings): 20 s on 16 vCPUs (AMD EPYC).", "PBE+D3 relaxation, 3 runs (7 atoms, spin-polarised): from 36 s (100 k-points, 2 steps) to 3.0 min (100 k-points, 10 steps) on 4 vCPUs (Intel Xeon), summing to 4.4 min.", "PBE+D3 relaxation, 3 runs (spin-polarised): from 14 s (7 atoms, 196 k-points, 6 steps) to 36 s (14 atoms, 49 k-points, 9 steps) on 16 vCPUs (AMD EPYC), summing to 71 s.", "PBE+D3 single point with band energies, 2 runs (14 atoms, 96 k-points, spin-polarised): 30 s (bands at 14 k-points) and 36 s (bands at 111 k-points) on 16 vCPUs (AMD EPYC).", "s-dftd3, D3 dispersion energies at several volumes (7 atoms): 1 s on 4 vCPUs (AMD EPYC).", "Together these used 69 vCPU-minutes."]}}